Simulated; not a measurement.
{"pair": "Si–Ar", "atomic_numbers": [14, 18], "series": ["Short-range repulsion between Si and another atom", "Short-range repulsion between Ar and another atom"], "about": "The energy of two neutral atoms as they're pushed together, over that of the separate atoms in the same method. It sets how an ion scatters and slows in plasma etching, sputtering and implantation. Each value is that of the lowest electronic state found with the nuclei at rest. A real collision can be too fast to stay in that state, and can eject electrons, and in a solid the neighbours change the last few eV.", "method": "All-electron calculations in PySCF, spin-unrestricted, with scalar relativity (spin-free X2C), Gaussian nuclei, density fitting and no spin–orbit coupling. The basis is Dyall's uncontracted all-electron triple-zeta one, to which we added even-tempered diffuse functions, and d and f functions in its gaps. It has no counterpoise correction. Of the functionals, r²SCAN is the main one, and only ωB97M-V has a term for dispersion.", "search": "At each distance r²SCAN searched the spins and the numbers of filled σ, π, δ and φ orbitals, in the like double-zeta basis, with real orbitals and the symmetry C2v. It moved one electron at a time, tried the neighbouring distances' configurations and orbitals, and tried opposite spins on the two atoms. The other methods ranked up to twelve of its configurations within 2 eV of its lowest, in that basis. Its own lowest few and each of theirs were then run in the triple-zeta basis, where each method gives its lowest. They all start from r²SCAN's orbitals, so they can miss a state that it puts higher or lacks, as where Hartree–Fock would part the two spins further, or slide into another of the same symmetry. No solution's stability was tested, so one may be a saddle point, and too high. For each free atom, up to eight within 2 eV were run in every method. A d-block atom was also run from every high-spin filling of its s and d orbitals, and of their hybrids. Under about 100 eV, Hartree–Fock then made a like search of its own for the pair, and gives the lower of its two results. MP2 and CCSD(T) weren't run on that search's states.", "correlated_methods": "CCSD(T) is unrestricted MP2 in the triple-zeta basis, plus the difference between CCSD(T) and MP2 in the double-zeta one, without its highest empty orbitals. For the pair it's the lowest over the configurations that are lowest in r²SCAN, ωB97M-V or MP2. A run with an amplitude over 0.6 has broken down, and isn't counted, for the pair or for an atom. CCSD(T) also needs the same Hartree–Fock determinant in both bases. So under 100 eV it isn't given where a jump in the difference between their MP2 correlation energies suggests otherwise, as at about 0.2% of points. MP2 and CCSD(T) correlate all 32 electrons.", "formulas": "ZBL, Kr–C and Molière aren't calculations of this pair. They're the general screened Coulomb formulas that simulators of sputtering and implantation use, with the last two on Firsov's screening length, as in SDTrimSP's manual (Mutzke et al., report IPP 2019-02).", "numerical_checks": "A sample of 89 pairs was searched again, about twice as widely. Atoms with open d shells are the hardest to search, and there is one such atom in 39 of those pairs, and two in 14. Of the sample's 1845 distances, the second search was over 0.05 eV lower at 5 (at worst by 0.08 eV, for Mg–La at 2.2 Å, or 4% of its energy of 2.11 eV), and the first at 4 (at worst by 0.12 eV, for Br–Zr at 2 Å, or 7.1% of its energy of -1.67 eV). At 24 test geometries of 12 pairs, a much finer grid, exact integrals on the same density, and dropping fewer nearly dependent functions each moved r²SCAN's repulsion by at most 0.004 eV, and at most 0.7%.", "lab_check": "This sort of pair hasn't been checked against measurements, which we have only for pairs of noble gases. Pairs of noble gases missed our check against 26 curves of 14 pairs, which were fitted to the scattering of fast beams between 1954 and 1974, and mostly come from one review (Leonas, Sov. Phys. Usp. 15, 266 (1973)). At the middles of those curves, from 0.4 to 78 eV, r²SCAN's closest approach is off by a mean 5.4% (the mark was 5%, the signed mean is +3.7% and the worst 13%), CCSD(T)'s by 5.4% and the ZBL formula's by 9.7%. In its changes between pairs, of a mean 0.61 Å, r²SCAN is off by 21% (the mark was a third), with the right sign in 219 of the 222 over 0.1 Å.", "free_atoms_in_r²SCAN": {"Si": {"spin": 2, "highest_filled_level_eV": -4.9}, "Ar": {"spin": 0, "highest_filled_level_eV": -10.71}}, "energies_eV": [{"distance_Å": 0.15, "r²SCAN": 9123.2, "LDA": 9107.4, "PBE0": 9121.9, "ωB97M-V": 9126.1, "Hartree–Fock": 9135.6, "MP2": 9125.8, "CCSD(T)": 9127.1, "ZBL": 8733.4, "Kr–C": 9011.3, "Molière": 8637.3}, {"distance_Å": 0.2, "r²SCAN": 5265.7, "LDA": 5252.1, "PBE0": 5264.2, "ωB97M-V": 5267.8, "Hartree–Fock": 5275.9, "MP2": 5266.4, "CCSD(T)": 5267.9, "ZBL": 5065.4, "Kr–C": 5289.7, "Molière": 5096.5}, {"distance_Å": 0.25, "r²SCAN": 3311.8, "LDA": 3299.6, "PBE0": 3310.2, "ωB97M-V": 3313.2, "Hartree–Fock": 3320.2, "MP2": 3311.7, "CCSD(T)": 3313.0, "ZBL": 3188.1, "Kr–C": 3383.7, "Molière": 3298.5}, {"distance_Å": 0.3, "r²SCAN": 2248.5, "LDA": 2237.0, "PBE0": 2246.8, "ωB97M-V": 2249.4, "Hartree–Fock": 2256.3, "MP2": 2248.4, "CCSD(T)": 2249.6, "ZBL": 2119.4, "Kr–C": 2288.4, "Molière": 2274.2}, {"distance_Å": 0.35, "r²SCAN": 1631.6, "LDA": 1621.0, "PBE0": 1630.2, "ωB97M-V": 1632.2, "Hartree–Fock": 1640.1, "MP2": 1632.0, "CCSD(T)": 1633.1, "ZBL": 1466.7, "Kr–C": 1609.4, "Molière": 1641.0}, {"distance_Å": 0.4, "r²SCAN": 1192.4, "LDA": 1184.4, "PBE0": 1191.7, "ωB97M-V": 1193.3, "Hartree–Fock": 1199.8, "MP2": 1193.4, "CCSD(T)": 1194.3, "ZBL": 1047.5, "Kr–C": 1165.4, "Molière": 1224.6}, {"distance_Å": 0.45, "r²SCAN": 865.4, "LDA": 858.7, "PBE0": 864.6, "ωB97M-V": 865.8, "Hartree–Fock": 870.4, "MP2": 865.4, "CCSD(T)": 865.9, "ZBL": 767.2, "Kr–C": 863.5, "Molière": 937.1}, {"distance_Å": 0.5, "r²SCAN": 642.0, "LDA": 636.5, "PBE0": 641.5, "ωB97M-V": 642.4, "Hartree–Fock": 646.3, "MP2": 641.9, "CCSD(T)": 642.3, "ZBL": 573.9, "Kr–C": 652.0, "Molière": 730.9}, {"distance_Å": 0.6, "r²SCAN": 379.6, "LDA": 375.4, "PBE0": 379.3, "ωB97M-V": 380.0, "Hartree–Fock": 383.2, "MP2": 379.6, "CCSD(T)": 379.8, "ZBL": 337.6, "Kr–C": 388.9, "Molière": 463.3}, {"distance_Å": 0.7, "r²SCAN": 243.7, "LDA": 240.1, "PBE0": 243.5, "ωB97M-V": 244.0, "Hartree–Fock": 247.0, "MP2": 243.9, "CCSD(T)": 243.9, "ZBL": 209.1, "Kr–C": 243.3, "Molière": 305.0}, {"distance_Å": 0.8, "r²SCAN": 166.7, "LDA": 163.6, "PBE0": 166.5, "ωB97M-V": 166.9, "Hartree–Fock": 169.5, "MP2": 167.1, "CCSD(T)": 166.9, "ZBL": 134.5, "Kr–C": 157.9, "Molière": 205.8}, {"distance_Å": 0.9, "r²SCAN": 116.5, "LDA": 114.1, "PBE0": 116.4, "ωB97M-V": 116.9, "Hartree–Fock": 119.4, "MP2": 117.0, "CCSD(T)": 117.1, "ZBL": 89.12, "Kr–C": 105.6, "Molière": 141.4}, {"distance_Å": 1.0, "r²SCAN": 79.68, "LDA": 77.57, "PBE0": 79.56, "ωB97M-V": 80.02, "Hartree–Fock": 82.34, "MP2": 80.05, "CCSD(T)": 80.17, "ZBL": 60.46, "Kr–C": 72.29, "Molière": 98.45}, {"distance_Å": 1.1, "r²SCAN": 53.17, "LDA": 51.38, "PBE0": 53.08, "ωB97M-V": 53.49, "Hartree–Fock": 55.52, "MP2": 53.46, "CCSD(T)": 53.61, "ZBL": 41.83, "Kr–C": 50.43, "Molière": 69.27}, {"distance_Å": 1.2, "r²SCAN": 34.99, "LDA": 33.53, "PBE0": 34.96, "ωB97M-V": 35.31, "Hartree–Fock": 37.02, "MP2": 35.28, "CCSD(T)": 35.43, "ZBL": 29.43, "Kr–C": 35.71, "Molière": 49.16}, {"distance_Å": 1.3, "r²SCAN": 22.94, "LDA": 21.75, "PBE0": 22.96, "ωB97M-V": 23.26, "Hartree–Fock": 24.7, "MP2": 23.26, "CCSD(T)": 23.38, "ZBL": 21.01, "Kr–C": 25.6, "Molière": 35.13}, {"distance_Å": 1.4, "r²SCAN": 15.07, "LDA": 14.09, "PBE0": 15.11, "ωB97M-V": 15.39, "Hartree–Fock": 16.59, "MP2": 15.4, "CCSD(T)": 15.51, "ZBL": 15.2, "Kr–C": 18.54, "Molière": 25.26}, {"distance_Å": 1.5, "r²SCAN": 9.942, "LDA": 9.125, "PBE0": 10.0, "ωB97M-V": 10.25, "Hartree–Fock": 11.26, "MP2": 10.28, "CCSD(T)": 10.37, "ZBL": 11.13, "Kr–C": 13.53, "Molière": 18.25}, {"distance_Å": 1.6, "r²SCAN": 6.594, "LDA": 5.898, "PBE0": 6.657, "ωB97M-V": 6.888, "Hartree–Fock": 7.755, "MP2": 6.925, "CCSD(T)": 6.997, "ZBL": 8.249, "Kr–C": 9.943, "Molière": 13.25}, {"distance_Å": 1.8, "r²SCAN": 2.935, "LDA": 2.396, "PBE0": 2.992, "ωB97M-V": 3.189, "Hartree–Fock": 3.852, "MP2": 3.238, "CCSD(T)": 3.284, "ZBL": 4.669, "Kr–C": 5.455, "Molière": 7.061}, {"distance_Å": 2.0, "r²SCAN": 1.305, "LDA": 0.855, "PBE0": 1.343, "ωB97M-V": 1.499, "Hartree–Fock": 2.035, "MP2": 1.558, "CCSD(T)": 1.589, "ZBL": 2.742, "Kr–C": 3.042, "Molière": 3.81}, {"distance_Å": 2.2, "r²SCAN": 0.559, "LDA": 0.172, "PBE0": 0.575, "ωB97M-V": 0.686, "Hartree–Fock": 1.125, "MP2": 0.746, "CCSD(T)": 0.77, "ZBL": 1.661, "Kr–C": 1.717, "Molière": 2.077}, {"distance_Å": 2.4, "r²SCAN": 0.212, "LDA": -0.113, "PBE0": 0.216, "ωB97M-V": 0.284, "Hartree–Fock": 0.636, "MP2": 0.336, "CCSD(T)": 0.356, "ZBL": 1.033, "Kr–C": 0.979, "Molière": 1.141}, {"distance_Å": 2.6, "r²SCAN": 0.051, "LDA": -0.208, "PBE0": 0.055, "ωB97M-V": 0.09, "Hartree–Fock": 0.36, "MP2": 0.126, "CCSD(T)": 0.144, "ZBL": 0.657, "Kr–C": 0.562, "Molière": 0.632}, {"distance_Å": 2.8, "r²SCAN": -0.02, "LDA": -0.215, "PBE0": -0.01, "ωB97M-V": 0.001, "Hartree–Fock": 0.201, "MP2": 0.022, "CCSD(T)": 0.038, "ZBL": 0.425, "Kr–C": 0.325, "Molière": 0.352}], "closest_approach": {"about": "The turning point of a head-on collision with that energy in the centre-of-mass frame, by interpolating each method's energies.", "values": [{"energy_eV": 1, "distance_Å": {"r²SCAN": 2.064, "LDA": 1.972, "PBE0": 2.071, "ωB97M-V": 2.105, "Hartree–Fock": 2.241, "MP2": 2.122, "CCSD(T)": 2.129, "ZBL": 2.414, "Kr–C": 2.392, "Molière": 2.444}, "formulas'_errors_in_%_of_r²SCAN's_distance": {"ZBL": 16.9, "Kr–C": 15.9, "Molière": 18.4}, "of_the_methods_but_Hartree–Fock": {"spread_in_%_of_r²SCAN's_distance": 7.6, "against_ZBL": "all stop the atoms closer together"}}, {"energy_eV": 3, "distance_Å": {"r²SCAN": 1.795, "LDA": 1.751, "PBE0": 1.799, "ωB97M-V": 1.816, "Hartree–Fock": 1.876, "MP2": 1.821, "CCSD(T)": 1.825, "ZBL": 1.965, "Kr–C": 2.005, "Molière": 2.078}, "formulas'_errors_in_%_of_r²SCAN's_distance": {"ZBL": 9.5, "Kr–C": 11.7, "Molière": 15.8}, "of_the_methods_but_Hartree–Fock": {"spread_in_%_of_r²SCAN's_distance": 4.1, "against_ZBL": "all stop the atoms closer together"}}, {"energy_eV": 10, "distance_Å": {"r²SCAN": 1.499, "LDA": 1.479, "PBE0": 1.5, "ωB97M-V": 1.506, "Hartree–Fock": 1.532, "MP2": 1.507, "CCSD(T)": 1.509, "ZBL": 1.535, "Kr–C": 1.598, "Molière": 1.689}, "formulas'_errors_in_%_of_r²SCAN's_distance": {"ZBL": 2.5, "Kr–C": 6.6, "Molière": 12.7}, "of_the_methods_but_Hartree–Fock": {"spread_in_%_of_r²SCAN's_distance": 2.0, "against_ZBL": "all stop the atoms closer together"}}, {"energy_eV": 30, "distance_Å": {"r²SCAN": 1.237, "LDA": 1.226, "PBE0": 1.236, "ωB97M-V": 1.239, "Hartree–Fock": 1.252, "MP2": 1.239, "CCSD(T)": 1.24, "ZBL": 1.194, "Kr–C": 1.252, "Molière": 1.348}, "formulas'_errors_in_%_of_r²SCAN's_distance": {"ZBL": -3.4, "Kr–C": 1.2, "Molière": 9.0}, "of_the_methods_but_Hartree–Fock": {"spread_in_%_of_r²SCAN's_distance": 1.1, "against_ZBL": "all stop the atoms farther apart"}}, {"energy_eV": 100, "distance_Å": {"r²SCAN": 0.941, "LDA": 0.935, "PBE0": 0.941, "ωB97M-V": 0.942, "Hartree–Fock": 0.948, "MP2": 0.942, "CCSD(T)": 0.942, "ZBL": 0.871, "Kr–C": 0.914, "Molière": 0.996}, "formulas'_errors_in_%_of_r²SCAN's_distance": {"ZBL": -7.4, "Kr–C": -2.9, "Molière": 5.8}, "of_the_methods_but_Hartree–Fock": {"spread_in_%_of_r²SCAN's_distance": 0.8, "against_ZBL": "all stop the atoms farther apart"}}, {"energy_eV": 300, "distance_Å": {"r²SCAN": 0.651, "LDA": 0.648, "PBE0": 0.651, "ωB97M-V": 0.651, "Hartree–Fock": 0.654, "MP2": 0.651, "CCSD(T)": 0.651, "ZBL": 0.624, "Kr–C": 0.654, "Molière": 0.704}, "formulas'_errors_in_%_of_r²SCAN's_distance": {"ZBL": -4.2, "Kr–C": 0.5, "Molière": 8.1}, "of_the_methods_but_Hartree–Fock": {"spread_in_%_of_r²SCAN's_distance": 0.5, "against_ZBL": "all stop the atoms farther apart"}}, {"energy_eV": 1000, "distance_Å": {"r²SCAN": 0.4273, "LDA": 0.4261, "PBE0": 0.4271, "ωB97M-V": 0.4273, "Hartree–Fock": 0.4282, "MP2": 0.4273, "CCSD(T)": 0.4274, "ZBL": 0.4072, "Kr–C": 0.4251, "Molière": 0.4375}, "formulas'_errors_in_%_of_r²SCAN's_distance": {"ZBL": -4.7, "Kr–C": -0.5, "Molière": 2.4}, "of_the_methods_but_Hartree–Fock": {"spread_in_%_of_r²SCAN's_distance": 0.3, "against_ZBL": "all stop the atoms farther apart"}}, {"energy_eV": 3000, "distance_Å": {"r²SCAN": 0.262, "LDA": 0.2615, "PBE0": 0.2619, "ωB97M-V": 0.262, "Hartree–Fock": 0.2623, "MP2": 0.262, "CCSD(T)": 0.262, "ZBL": 0.2571, "Kr–C": 0.2648, "Molière": 0.2621}, "formulas'_errors_in_%_of_r²SCAN's_distance": {"ZBL": -1.9, "Kr–C": 1.1, "Molière": 0.0}, "of_the_methods_but_Hartree–Fock": {"spread_in_%_of_r²SCAN's_distance": 0.2, "against_ZBL": "all stop the atoms farther apart"}}]}, "momentum_transfer_cross_section": {"about": "The classical scattering integral of 1 − cos θ over the impact area, at that energy in the centre-of-mass frame, by our own quadrature. A calculated curve counts only where it's positive, so the pair's attraction is left out. The nuclear stopping is the energy that the moving atom loses to one at rest, integrated over the impact area, and so is that area times half its loss in a head-on collision. It's for the elements' mean masses, and leaves out electronic stopping.", "values": [{"energy_eV": 100, "area_Å²": {"r²SCAN": 3.35, "LDA": 3.31, "PBE0": 3.35, "ωB97M-V": 3.36, "Hartree–Fock": 3.41, "MP2": 3.36, "CCSD(T)": 3.36, "ZBL": 2.92, "Kr–C": 3.22, "Molière": 3.81}, "formulas'_errors_in_%_of_r²SCAN's_area": {"ZBL": -12.9, "Kr–C": -3.9, "Molière": 13.5}, "nuclear_stopping": {"Si on Ar": {"energy_in_the_laboratory_eV": 170, "eV_Å²": {"r²SCAN": 277.0, "ZBL": 241.0}}, "Ar on Si": {"energy_in_the_laboratory_eV": 242, "eV_Å²": {"r²SCAN": 394.0, "ZBL": 343.0}}}}, {"energy_eV": 300, "area_Å²": {"r²SCAN": 1.77, "LDA": 1.75, "PBE0": 1.77, "ωB97M-V": 1.77, "Hartree–Fock": 1.79, "MP2": 1.77, "CCSD(T)": 1.77, "ZBL": 1.56, "Kr–C": 1.72, "Molière": 2.03}, "formulas'_errors_in_%_of_r²SCAN's_area": {"ZBL": -12.1, "Kr–C": -3.1, "Molière": 14.2}, "nuclear_stopping": {"Si on Ar": {"energy_in_the_laboratory_eV": 511, "eV_Å²": {"r²SCAN": 439.0, "ZBL": 386.0}}, "Ar on Si": {"energy_in_the_laboratory_eV": 727, "eV_Å²": {"r²SCAN": 625.0, "ZBL": 549.0}}}}, {"energy_eV": 1000, "area_Å²": {"r²SCAN": 0.766, "LDA": 0.761, "PBE0": 0.766, "ωB97M-V": 0.766, "Hartree–Fock": 0.77, "MP2": 0.766, "CCSD(T)": 0.766, "ZBL": 0.702, "Kr–C": 0.769, "Molière": 0.854}, "formulas'_errors_in_%_of_r²SCAN's_area": {"ZBL": -8.4, "Kr–C": 0.4, "Molière": 11.4}, "nuclear_stopping": {"Si on Ar": {"energy_in_the_laboratory_eV": 1703, "eV_Å²": {"r²SCAN": 633.0, "ZBL": 579.0}}, "Ar on Si": {"energy_in_the_laboratory_eV": 2422, "eV_Å²": {"r²SCAN": 900.0, "ZBL": 824.0}}}}, {"energy_eV": 3000, "area_Å²": {"r²SCAN": 0.323, "LDA": 0.321, "PBE0": 0.322, "ωB97M-V": 0.323, "Hartree–Fock": 0.324, "MP2": 0.323, "CCSD(T)": 0.323, "ZBL": 0.3, "Kr–C": 0.323, "Molière": 0.33}, "formulas'_errors_in_%_of_r²SCAN's_area": {"ZBL": -6.9, "Kr–C": 0.2, "Molière": 2.3}, "nuclear_stopping": {"Si on Ar": {"energy_in_the_laboratory_eV": 5109, "eV_Å²": {"r²SCAN": 799.0, "ZBL": 744.0}}, "Ar on Si": {"energy_in_the_laboratory_eV": 7267, "eV_Å²": {"r²SCAN": 1140.0, "ZBL": 1060.0}}}}]}, "electronic_states": {"about": "In r²SCAN. The screening is the energy as a share of the bare nuclei's repulsion. The spin is the excess of electrons with one spin over those with the other, or 2S. Where S² is well over S(S + 1), the determinant mixes several spin states, and its spin needn't be the true ground state's. Other methods' spins are given where their lowest configuration's differs. A dipole is positive if the second atom's end is. The next configuration's energy is over the lowest's, and is given only where one that was run lies within 1 eV. It has to differ in its numbers of σ, π, δ or φ electrons, or of doubly filled orbitals.", "values": [{"distance_Å": 0.15, "screening": 0.377, "electrons": "16 σ, 12 π, 4 δ", "spin": 0, "S²": 0.0, "highest_filled_level_eV": -3.63, "dipole_D": -2.64, "spin_in_other_methods": {"Hartree–Fock": 2}, "next_configuration_eV": 0.04, "starts_tried": 10}, {"distance_Å": 0.2, "screening": 0.29, "electrons": "16 σ, 12 π, 4 δ", "spin": 0, "S²": 0.0, "highest_filled_level_eV": -2.18, "dipole_D": -1.42, "starts_tried": 8}, {"distance_Å": 0.25, "screening": 0.228, "electrons": "16 σ, 12 π, 4 δ", "spin": 0, "S²": 0.0, "highest_filled_level_eV": -5.96, "dipole_D": 0.73, "starts_tried": 6}, {"distance_Å": 0.3, "screening": 0.186, "electrons": "16 σ, 12 π, 4 δ", "spin": 0, "S²": 0.0, "highest_filled_level_eV": -7.91, "dipole_D": 0.98, "starts_tried": 7}, {"distance_Å": 0.35, "screening": 0.157, "electrons": "16 σ, 12 π, 4 δ", "spin": 0, "S²": 0.0, "highest_filled_level_eV": -8.42, "dipole_D": 0.74, "starts_tried": 8}, {"distance_Å": 0.4, "screening": 0.131, "electrons": "17 σ, 12 π, 3 δ", "spin": 2, "S²": 2.0, "highest_filled_level_eV": -5.44, "dipole_D": -0.78, "next_configuration_eV": 0.72, "starts_tried": 14}, {"distance_Å": 0.45, "screening": 0.107, "electrons": "18 σ, 12 π, 2 δ", "spin": 0, "S²": 1.0, "highest_filled_level_eV": -6.42, "dipole_D": 1.03, "spin_in_other_methods": {"LDA": 2, "PBE0": 2, "ωB97M-V": 2, "Hartree–Fock": 2, "MP2": 2, "CCSD(T)": 2}, "next_configuration_eV": 0.68, "starts_tried": 13}, {"distance_Å": 0.5, "screening": 0.0885, "electrons": "18 σ, 12 π, 2 δ", "spin": 0, "S²": 1.0, "highest_filled_level_eV": -6.23, "dipole_D": 1.08, "spin_in_other_methods": {"LDA": 2, "PBE0": 2, "ωB97M-V": 2, "Hartree–Fock": 2, "MP2": 2, "CCSD(T)": 2}, "next_configuration_eV": 0.99, "starts_tried": 12}, {"distance_Å": 0.6, "screening": 0.0628, "electrons": "18 σ, 12 π, 2 δ", "spin": 0, "S²": 1.0, "highest_filled_level_eV": -5.12, "dipole_D": 1.43, "spin_in_other_methods": {"LDA": 2, "PBE0": 2, "ωB97M-V": 2, "Hartree–Fock": 2, "MP2": 2, "CCSD(T)": 2}, "next_configuration_eV": 0.85, "starts_tried": 16}, {"distance_Å": 0.7, "screening": 0.047, "electrons": "18 σ, 12 π, 2 δ", "spin": 0, "S²": 1.0, "highest_filled_level_eV": -3.41, "dipole_D": 1.88, "spin_in_other_methods": {"LDA": 2, "PBE0": 2, "ωB97M-V": 2, "Hartree–Fock": 2, "MP2": 2, "CCSD(T)": 2}, "next_configuration_eV": 0.73, "starts_tried": 17}, {"distance_Å": 0.8, "screening": 0.0368, "electrons": "18 σ, 12 π, 2 δ", "spin": 0, "S²": 1.0, "highest_filled_level_eV": -2.22, "dipole_D": 2.0, "spin_in_other_methods": {"LDA": 2, "PBE0": 2, "ωB97M-V": 2, "Hartree–Fock": 2, "MP2": 2, "CCSD(T)": 2}, "next_configuration_eV": 0.1, "starts_tried": 19}, {"distance_Å": 0.9, "screening": 0.0289, "electrons": "18 σ, 14 π", "spin": 2, "S²": 2.01, "highest_filled_level_eV": -3.14, "dipole_D": 4.7, "next_configuration_eV": 0.28, "starts_tried": 18}, {"distance_Å": 1.0, "screening": 0.022, "electrons": "18 σ, 14 π", "spin": 2, "S²": 2.02, "highest_filled_level_eV": -3.11, "dipole_D": 4.55, "starts_tried": 15}, {"distance_Å": 1.1, "screening": 0.0161, "electrons": "18 σ, 14 π", "spin": 2, "S²": 2.02, "highest_filled_level_eV": -3.16, "dipole_D": 4.6, "starts_tried": 15}, {"distance_Å": 1.2, "screening": 0.0116, "electrons": "18 σ, 14 π", "spin": 2, "S²": 2.02, "highest_filled_level_eV": -3.28, "dipole_D": 4.67, "starts_tried": 15}, {"distance_Å": 1.3, "screening": 0.00822, "electrons": "18 σ, 14 π", "spin": 2, "S²": 2.02, "highest_filled_level_eV": -3.42, "dipole_D": 4.71, "starts_tried": 11}, {"distance_Å": 1.4, "screening": 0.00581, "electrons": "18 σ, 14 π", "spin": 2, "S²": 2.02, "highest_filled_level_eV": -3.57, "dipole_D": 4.7, "starts_tried": 10}, {"distance_Å": 1.5, "screening": 0.00411, "electrons": "18 σ, 14 π", "spin": 2, "S²": 2.02, "highest_filled_level_eV": -3.71, "dipole_D": 4.62, "starts_tried": 10}, {"distance_Å": 1.6, "screening": 0.00291, "electrons": "18 σ, 14 π", "spin": 2, "S²": 2.02, "highest_filled_level_eV": -3.83, "dipole_D": 4.47, "starts_tried": 10}, {"distance_Å": 1.8, "screening": 0.00146, "electrons": "18 σ, 14 π", "spin": 2, "S²": 2.03, "highest_filled_level_eV": -4.03, "dipole_D": 3.98, "starts_tried": 10}, {"distance_Å": 2.0, "screening": 0.000719, "electrons": "18 σ, 14 π", "spin": 2, "S²": 2.02, "highest_filled_level_eV": -4.19, "dipole_D": 3.34, "starts_tried": 10}, {"distance_Å": 2.2, "screening": 0.000339, "electrons": "18 σ, 14 π", "spin": 2, "S²": 2.02, "highest_filled_level_eV": -4.33, "dipole_D": 2.68, "starts_tried": 10}, {"distance_Å": 2.4, "screening": 0.00014, "electrons": "18 σ, 14 π", "spin": 2, "S²": 2.02, "highest_filled_level_eV": -4.46, "dipole_D": 2.06, "starts_tried": 10}, {"distance_Å": 2.6, "screening": 3.67e-05, "electrons": "18 σ, 14 π", "spin": 2, "S²": 2.01, "highest_filled_level_eV": -4.58, "dipole_D": 1.51, "next_configuration_eV": 0.88, "starts_tried": 10}, {"distance_Å": 2.8, "screening": -1.53e-05, "electrons": "18 σ, 14 π", "spin": 2, "S²": 2.01, "highest_filled_level_eV": -4.67, "dipole_D": 1.08, "next_configuration_eV": 0.57, "starts_tried": 10}]}, "convergence_with_the_basis": [{"distance_Å": 0.25, "r²SCAN_eV": {"double_zeta": 3340.7, "triple_zeta": 3311.8, "quadruple_zeta": 3309.9}, "triple_over_quadruple_in_%": 0.1}, {"distance_Å": 0.7, "r²SCAN_eV": {"double_zeta": 246.8, "triple_zeta": 243.7, "quadruple_zeta": 243.5}, "triple_over_quadruple_in_%": 0.1}, {"distance_Å": 1.2, "r²SCAN_eV": {"double_zeta": 35.49, "triple_zeta": 34.99, "quadruple_zeta": 34.95}, "triple_over_quadruple_in_%": 0.1}, {"distance_Å": 1.8, "r²SCAN_eV": {"double_zeta": 3.094, "triple_zeta": 2.935, "quadruple_zeta": 2.918}, "triple_over_quadruple_in_%": 0.6}], "against_VASP": {"about": "How close VASP's PAW files can come. These are other runs than those above: r²SCAN without spin and with Fermi smearing of 0.3 eV, for the pair and its atoms, so that both codes treat spin and occupations alike. The values are free energies. VASP had its PBE-made files, a cubic box of 11 Å and the stated cutoff. Its error is against PySCF with all electrons, and includes those of its frozen cores, its overlapping spheres, its cutoff and its box, and that of PySCF's basis. The box's reached 3.5% in tests with Cs, at 3 eV. VASP's error is given as a percentage only where the all-electron repulsion is over 3 eV. A null is a run that didn't converge or finish, as VASP's may not where its spheres overlap far.", "values": [{"distance_Å": 0.7, "all_electrons_eV": 243.8, "VASP_eV": {"Si and Ar at 400 eV": 241.3, "Si_sv_GW and Ar_GW at 900 eV": 262.5}, "error_in_%": {"Si and Ar at 400 eV": -1.0, "Si_sv_GW and Ar_GW at 900 eV": 7.7}}, {"distance_Å": 0.8, "all_electrons_eV": 166.4, "VASP_eV": {"Si and Ar at 400 eV": 176.1, "Si_sv_GW and Ar_GW at 900 eV": 170.1}, "error_in_%": {"Si and Ar at 400 eV": 5.8, "Si_sv_GW and Ar_GW at 900 eV": 2.2}}, {"distance_Å": 0.9, "all_electrons_eV": 116.4, "VASP_eV": {"Si and Ar at 400 eV": 123.3, "Si_sv_GW and Ar_GW at 900 eV": 116.0}, "error_in_%": {"Si and Ar at 400 eV": 5.9, "Si_sv_GW and Ar_GW at 900 eV": -0.4}}, {"distance_Å": 1.0, "all_electrons_eV": 79.73, "VASP_eV": {"Si and Ar at 400 eV": 81.34, "Si_sv_GW and Ar_GW at 900 eV": 79.6}, "error_in_%": {"Si and Ar at 400 eV": 2.0, "Si_sv_GW and Ar_GW at 900 eV": -0.2}}, {"distance_Å": 1.1, "all_electrons_eV": 53.21, "VASP_eV": {"Si and Ar at 400 eV": 52.63, "Si_sv_GW and Ar_GW at 900 eV": 53.83}, "error_in_%": {"Si and Ar at 400 eV": -1.1, "Si_sv_GW and Ar_GW at 900 eV": 1.2}}, {"distance_Å": 1.2, "all_electrons_eV": 35.03, "VASP_eV": {"Si and Ar at 400 eV": 34.18, "Si_sv_GW and Ar_GW at 900 eV": 35.86}, "error_in_%": {"Si and Ar at 400 eV": -2.4, "Si_sv_GW and Ar_GW at 900 eV": 2.3}}, {"distance_Å": 1.3, "all_electrons_eV": 23.0, "VASP_eV": {"Si and Ar at 400 eV": 22.43, "Si_sv_GW and Ar_GW at 900 eV": 23.61}, "error_in_%": {"Si and Ar at 400 eV": -2.5, "Si_sv_GW and Ar_GW at 900 eV": 2.7}}, {"distance_Å": 1.4, "all_electrons_eV": 15.15, "VASP_eV": {"Si and Ar at 400 eV": 14.88, "Si_sv_GW and Ar_GW at 900 eV": 15.46}, "error_in_%": {"Si and Ar at 400 eV": -1.8, "Si_sv_GW and Ar_GW at 900 eV": 2.0}}, {"distance_Å": 1.5, "all_electrons_eV": 10.05, "VASP_eV": {"Si and Ar at 400 eV": 9.942, "Si_sv_GW and Ar_GW at 900 eV": 10.15}, "error_in_%": {"Si and Ar at 400 eV": -1.0, "Si_sv_GW and Ar_GW at 900 eV": 1.0}}, {"distance_Å": 1.6, "all_electrons_eV": 6.728, "VASP_eV": {"Si and Ar at 400 eV": 6.69, "Si_sv_GW and Ar_GW at 900 eV": 6.749}, "error_in_%": {"Si and Ar at 400 eV": -0.6, "Si_sv_GW and Ar_GW at 900 eV": 0.3}}, {"distance_Å": 1.8, "all_electrons_eV": 3.119, "VASP_eV": {"Si and Ar at 400 eV": 3.113, "Si_sv_GW and Ar_GW at 900 eV": 3.112}, "error_in_%": {"Si and Ar at 400 eV": -0.2, "Si_sv_GW and Ar_GW at 900 eV": -0.2}}, {"distance_Å": 2.0, "all_electrons_eV": 1.522, "VASP_eV": {"Si and Ar at 400 eV": 1.521, "Si_sv_GW and Ar_GW at 900 eV": 1.514}}]}, "run_times": ["a free atom's levels in PySCF, in r²SCAN and then Hartree–Fock, to choose its frozen core, 2 runs (1 atoms): 2 to 3 s each on 16 vCPUs (AMD EPYC).", "all-electron runs of a free atom in PySCF: a search of its configurations in r²SCAN, and then LDA, PBE0, ωB97M-V, Hartree–Fock, MP2 and CCSD(T), 2 runs (1 atoms): 12 to 14 s each on 16 vCPUs (AMD EPYC).", "all-electron runs of the pair at each distance in PySCF: a search of its configurations in r²SCAN, and then LDA, PBE0, ωB97M-V, Hartree–Fock, MP2 and CCSD(T) (2 atoms): 2,164 s on 16 vCPUs (AMD EPYC).", "a search of the pair's configurations, in all-electron Hartree–Fock in PySCF (2 atoms): 91 s on 16 vCPUs (AMD EPYC).", "all-electron r²SCAN single points without spin in PySCF, of the pair and its atoms (2 atoms): 31 s on 16 vCPUs (AMD EPYC)."]}